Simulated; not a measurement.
{"formula": "Au13Al2", "space_group": "P-1", "property": "electric field gradients and quadrupole couplings", "method": {"name": "r²SCAN", "program": "dft", "known_error": "These runs use's own PAW data, which differ from the ground state's."}, "notes": ["The gradients are for atoms at rest. Vzz is the tensor's principal value of largest size. A coupling is the size of eQVzz/h, for the isotope's tabulated quadrupole moment Q (Stone, IAEA, INDC(NDS)-0833, 2021). A site's number counts its element's sites in the structure's order.", "Spin–orbit coupling is left out, which can move the gradients at and beside Au. In our tests it moved some heavy elements' by next to nothing, and Bi's in Bi₂Se₃ by over half."], "caution": "Some of these results are doubtful; see the notes after them.", "values": {"sites": {"Au1": {"Vzz_1e21_V_per_m2": -6.39, "asymmetry": 0.97, "isotope": "197Au", "quadrupole_coupling_size_MHz": 84.5, "highest_NQR_line_MHz": 48.5}, "Au2": {"Vzz_1e21_V_per_m2": -10.6, "asymmetry": 0.68, "Vzz_axis": "at 76° to its shortest bond (to Al)", "isotope": "197Au", "quadrupole_coupling_size_MHz": 141, "highest_NQR_line_MHz": 75.6}, "Au3": {"Vzz_1e21_V_per_m2": 9.73, "asymmetry": 0.89, "Vzz_axis": "at 50° to its shortest bond (to Al)", "isotope": "197Au", "quadrupole_coupling_size_MHz": 129, "highest_NQR_line_MHz": 72.4}, "Au4": {"Vzz_1e21_V_per_m2": -6.75, "asymmetry": 0.41, "Vzz_axis": "at 21° to its shortest bond (to Au)", "isotope": "197Au", "quadrupole_coupling_size_MHz": 89.3, "highest_NQR_line_MHz": 45.9}, "Au5": {"Vzz_1e21_V_per_m2": 10.7, "asymmetry": 0.68, "Vzz_axis": "at 33° to its shortest bond (to Al)", "isotope": "197Au", "quadrupole_coupling_size_MHz": 141, "highest_NQR_line_MHz": 75.8}, "Au6": {"Vzz_1e21_V_per_m2": 5.83, "asymmetry": 0.88, "Vzz_axis": "at 14° to its shortest bond (to Al)", "isotope": "197Au", "quadrupole_coupling_size_MHz": 77.2, "highest_NQR_line_MHz": 43.3}, "Au7": {"Vzz_1e21_V_per_m2": -13.3, "asymmetry": 0.48, "Vzz_axis": "at 88° to its shortest bond (to Al)", "isotope": "197Au", "quadrupole_coupling_size_MHz": 176, "highest_NQR_line_MHz": 91.5}, "Al": {"Vzz_1e21_V_per_m2": 0.71, "asymmetry": 0.13, "isotope": "27Al", "quadrupole_coupling_size_MHz": 2.53, "highest_NQR_line_MHz": 0.757}}}, "structure": {"cell": {"a": 5.602, "b": 6.761, "c": 7.488, "alpha": 71.63, "beta": 79.37, "gamma": 75.96}, "sites": [["Au", "1a", 0, 0, 0], ["Au", "2i", 0.0698, 0.4149, 0.7046], ["Au", "2i", 0.1799, 0.1739, 0.2396], ["Au", "2i", 0.2494, 0.5785, 0.9608], ["Au", "2i", 0.2844, 0.0058, 0.6439], ["Au", "2i", 0.4356, 0.3994, 0.3797], ["Au", "2i", 0.4773, 0.8105, 0.1341], ["Al", "2i", 0.1622, 0.7795, 0.4497]], "relaxed_in": "r²SCAN", "starting_structure": "a calculated one from the Alexandria database"}, "ground_state": {"method": "r²SCAN", "program": "dft", "energy_above_hull_meV_per_atom": 24, "magnetic_order": "none"}, "notes_on_the_results": {"notes": ["At Au1, a coarser mesh of k-points changes the gradient by 13%.", "At Au2, a coarser mesh of k-points changes the gradient by 6%.", "At Au3, a coarser mesh of k-points changes the gradient by 9%.", "At Au4, a coarser mesh of k-points changes the gradient by 9%.", "At Au5, a coarser mesh of k-points changes the gradient by 7%.", "At Au6, a coarser mesh of k-points changes the gradient by 12%.", "At Au7, a coarser mesh of k-points changes the gradient by 6%.", "By Löwdin's projections in the DFT code, Au2's d orbitals hold 9.71 electrons, and dxy + dx²−y² − (dxz + dyz)/2 − dz² is −0.03, with z along the axis of Vzz; Au5's d orbitals hold 9.71 electrons, and dxy + dx²−y² − (dxz + dyz)/2 − dz² is +0.03, with z along the axis of Vzz; Au7's d orbitals hold 9.74 electrons, and dxy + dx²−y² − (dxz + dyz)/2 − dz² is 0.00, with z along the axis of Vzz. These counts move charge from anions to cations, so they compare only between sites with like neighbours, and to about 0.03 electron. A positive imbalance makes Vzz more positive, but uneven p orbitals, which aren't counted, often outweigh it.", "The gradient at Au1, Au2, Au3, Au4, Au5, Au6 and Au7 is less sure than the known error says. Those of linear gold(I) were 11 to 38% too small, and those of square-planar gold(III) up to 1.9 mm/s off, most of all where the measured one is near zero.", "At Al, a coarser mesh of k-points may change the gradient by up to a quarter, or by 0.04 × 10²¹ V/m² where it is small.", "Where the asymmetry is near 1, Vzz's sign and axis say little."]}, "run_times": {"this_property": ["r²SCAN single point with electric field gradients (15 atoms, 800 k-points): 3.6 min on 16 vCPUs (Intel Xeon).", "r²SCAN single point with electric field gradients on a coarser k-mesh as a check (15 atoms, 378 k-points): 2.4 min on 16 vCPUs (Intel Xeon).", "r²SCAN single point (15 atoms, 378 k-points): 40 s on 16 vCPUs (AMD EPYC).", "Together these used 1.8 vCPU-hours."]}}